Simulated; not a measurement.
{"material": "amorphous Ge₄₉S₅₁", "family": "infrared chalcogenide glasses", "design": {"base": "Ge", "second": "S", "second_percent": 51, "third": null, "third_percent": 0, "fourth": null, "fourth_percent": 0}, "nominal_atomic_percent": {"Ge": 49.0, "S": 51.0}, "method": "A learned potential (a NEP) cooled 6 melts of about 100 atoms (starting temperature 1200 K) at 0.7 K/ps, under 0.3 GPa, and another, PET-MAD, annealed them. r²SCAN+rVV10 then relaxed each glass's atoms and volume at 0 K. The melts were cooled under a load, which was chosen to bring six trial glasses near their measured densities. So fast a quench leaves more disorder than a real glass has, and the composition may really crystallise or unmix. VASP then calculated the cells in r²SCAN+rVV10 at one k-point, without spin. A cell counts as relaxed if no force is over 0.15 eV/Å. A learned potential proposes how the ions follow a strain or a field, and directions in which it slides are pinned. That can leave one cell's modulus a fifth too high. The moduli are Voigt's averages, an upper bound. Neighbours are counted within 0.4 Å of the sum of their covalent radii but not across four-membered rings, and their means are over the atoms. The mean bond length averages each kind of bond's median. The formation energy is from the elements' crystals and molecules, whose runs had their own cutoff and k-meshes, with no correction. The electrons' responses are plain r²SCAN's. The spectrum is of independent electrons on a finer mesh, with the empty bands raised by HSE06's shift. Tauc's line is fitted where α is 100,000 to 400,000 per cm. The index is at 1550 nm, from that spectrum alone. The index leaves out the defects' absorption, below the Tauc gap or under 0.25 eV in r²SCAN. A nearly gapless cell's index can be a fifth from the others'.", "check_against_measurements": {"summary": "Against measurements on chalcogenide films and glasses, this method's mean error, and its root-mean-square error in a change, were: density 3% low and 4% (32 cases, and 1 with no value); Young's modulus 14% low and 20% (32 cases); index 7% high and 11% (18 cases); dielectric constant κ 4% high and 24% (8 cases, and 2 with no value); Tauc gap 22% low and 29% (27 cases). Over amorphous materials of all sorts, they were 1% high and 2% for 50 bond lengths, and 1% high and 13% for 53 coordination numbers. Between like materials the Tauc gap did no better than predicting no change. There were too few cases to judge dielectric constant κ. No formation energy or thermal conductivity was compared.", "properties": {"density": {"bar": "met", "least_change_taken_as_resolved": "10%"}, "Young's modulus": {"bar": "missed, with an error in a change of 20%, against a bar of 13% and 44% for predicting no change", "least_change_taken_as_resolved": "22%"}, "refractive index": {"bar": "missed, with an error in a change of 11%, against a bar of 3.5% and 22% for predicting no change", "least_change_taken_as_resolved": "13%"}, "mean bond length": {"bar": "missed, with an error in a change of 2.7% among films, against a bar of 2% and 22% for predicting no change", "least_change_taken_as_resolved": "4%"}, "mean coordination number": {"bar": "missed, with an error in a change of 13% (15% among films), against a bar of 10% and 69% for predicting no change", "least_change_taken_as_resolved": "17%"}}, "failed": {"Tauc gap, between like materials": "an error in a change of 29%, against a bar of 9% and 24% for predicting no change"}}, "remarks": ["Tauc's line is fitted to the cells' mean r²SCAN spectrum of independent electrons, raised by that much, where α is 100,000 to 400,000 cm⁻¹."], "density_g_per_cm3": {"mean": 3.666, "standard_error": 0.015, "cells": 6}, "youngs_modulus_gpa": {"mean": 37.965, "standard_error": 1.586, "cells": 6}, "refractive_index": {"mean": 3.155, "standard_error": 0.06, "cells": 4}, "static_dielectric_constant": {"mean": 19.006, "standard_error": 1.042, "cells": 4}, "tauc_gap_ev": {"mean": 0.955, "standard_error": 0.05, "cells": 4}, "mean_coordination": {"mean": 2.953, "standard_error": 0.01, "cells": 6}, "mean_bond_length_angstrom": {"mean": 2.354, "standard_error": 0.008, "cells": 6}, "formation_energy_ev_per_atom": {"mean": -0.174, "standard_error": 0.003, "cells": 6}, "reuss_lower_bound_on_youngs_modulus_gpa": 35.731, "neighbours": {"Ge": {"Ge": {"number": 1.156, "median_distance_angstrom": 2.542}, "S": {"number": 2.435, "median_distance_angstrom": 2.309}}, "S": {"Ge": {"number": 2.34, "median_distance_angstrom": 2.309}}}, "spectrum": {"note": "Near and below the gap it includes the defect states that so fast a quench leaves.", "photon_energy_ev": [0.5, 1.0, 1.5, 2.0, 2.5, 3.0, 3.5, 4.0], "epsilon_2": [0.0, 2.303, 2.388, 3.998, 4.985, 6.162, 7.383, 8.577]}, "notes_on_the_results": {"remarks": ["HSE06's highest filled and lowest empty levels at Γ, which may be a defect's, lie 0.88, 0.77, 1.28, 1.02 eV apart in the cells. It puts the six levels on each side of the gap 0.41 eV further apart, on average, than r²SCAN does.", "The cells' own indices are 3.132, 3.262, 2.990, 3.230, and those cells' mean density is 3.662 g/cm³."]}, "run_times": ["melt and quench on a learned NEP in LAMMPS, and an anneal on PET-MAD-S 1.6, 6 runs (100 atoms): 829 to 928 s each on 4 vCPUs (Intel Xeon).", "r²SCAN+rVV10 relaxation in VASP, 6 runs (100 atoms): 353 to 1,541 s each on 16 vCPUs (AMD EPYC, Intel Xeon).", "r²SCAN response to a field in VASP, 4 runs (100 atoms): 1,248 to 2,606 s each on 16 vCPUs (AMD EPYC, Intel Xeon).", "r²SCAN+rVV10 force constants in VASP, 4 runs (100 atoms): 432 to 709 s each on 16 vCPUs (AMD EPYC, Intel Xeon).", "r²SCAN+rVV10 elastic constants in VASP, 6 runs (100 atoms): 592 to 1,098 s each on 16 vCPUs (AMD EPYC, Intel Xeon).", "HSE06 levels in VASP, 4 runs (100 atoms): 120 to 210 s each on 16 vCPUs (AMD EPYC, Intel Xeon).", "r²SCAN optical spectrum in VASP, 4 runs (100 atoms): 342 to 619 s each on 16 vCPUs (AMD EPYC, Intel Xeon)."]}